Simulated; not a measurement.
{"formula": "C15H9ClO2", "space_group": "P-1", "property": "spin–orbit splittings at the band edges", "method": {"name": "r²SCAN with spin–orbit coupling", "program": "dft", "known_error": "In our tests on 11 semiconductors with no atom heavier than tellurium, r²SCAN's split-off energies were typically 5% under the measured ones (in Carrier and Wei, arXiv:cond-mat/0403409), while its gaps are usually too narrow, and its spin splittings have had only one test against measurement (Sakano et al., arXiv:1205.3005)."}, "notes": ["The bands, and so the gap, were made self-consistent with spin–orbit coupling, with no atom moved.", "The crystal has an inversion, which with time reversal keeps every level twofold, so no band's spins are split.", "Coordinates of k are in the reciprocal axes of the conventional cell.", "The remaining notes are on the crystal's structure and ground state.", "In a crystal of molecules, the gap in r²SCAN+rVV10 was typically 35 to 45% narrower than by G₀W₀ in our tests."], "values": {"r²SCAN_gap_without_the_coupling_eV": 2.6, "r²SCAN_gap_with_the_coupling_eV": 2.6, "valence_top_at": "near k = (0.29, 0.37, −0.52)", "conduction_bottom_at": "near k = (0.08, 0.42, −0.08)", "valence_spin_splitting_meV": 0, "valence_spin_splitting_coefficient_α_eV_Å": 0, "conduction_spin_splitting_meV": 0, "conduction_spin_splitting_coefficient_α_eV_Å": 0}, "structure": {"cell": {"a": 6.753, "b": 7.117, "c": 13.038, "alpha": 98.01, "beta": 104.71, "gamma": 108.8}, "sites": [["C", "2i", 0.2125, 0.3034, 0.216], ["C", "2i", 0.2186, 0.2037, 0.119], ["C", "2i", 0.2319, 0.501, 0.6273], ["C", "2i", 0.2319, 0.2159, 0.3065], ["C", "2i", 0.2311, 0.3153, 0.4089], ["C", "2i", 0.233, 0.5817, 0.7302], ["C", "2i", 0.246, 0.0157, 0.1093], ["C", "2i", 0.2455, 0.2244, 0.4934], ["C", "2i", 0.2516, 0.3108, 0.6028], ["C", "2i", 0.2547, 0.0248, 0.2956], ["C", "2i", 0.2548, 0.4725, 0.8101], ["C", "2i", 0.2629, 0.9261, 0.197], ["C", "2i", 0.2627, 0.9276, 0.3866], ["C", "2i", 0.2757, 0.2054, 0.6852], ["C", "2i", 0.2775, 0.2854, 0.7889], ["H", "2i", 0.1959, 0.4509, 0.2252], ["H", "2i", 0.2041, 0.2721, 0.0496], ["H", "2i", 0.2154, 0.5878, 0.5657], ["H", "2i", 0.217, 0.7281, 0.749], ["H", "2i", 0.2244, 0.466, 0.4185], ["H", "2i", 0.2519, 0.9404, 0.0327], ["H", "2i", 0.2811, 0.7795, 0.191], ["H", "2i", 0.2924, 0.0591, 0.6676], ["H", "2i", 0.2946, 0.2027, 0.8524], ["O", "2i", 0.255, 0.0337, 0.4814], ["O", "2i", 0.2735, 0.7609, 0.3868], ["Cl", "2i", 0.2531, 0.5734, 0.939]], "relaxed_in": "r²SCAN+rVV10", "starting_structure": "a measured one from the Crystallography Open Database"}, "ground_state": {"method": "r²SCAN+rVV10", "program": "dft", "energy_above_hull_meV_per_atom": 222, "magnetic_order": "none"}, "notes_on_the_results": {"notes": ["Without the coupling, neither edge is a threefold level that lies clear of the other bands, so no split-off energy is given.", "The remaining notes are on the crystal's structure and ground state.", "Its volume ends 6% smaller than in the measured structure from which it began. The calculation leaves out thermal and zero-point expansion."]}, "run_times": {"this_property": ["r²SCAN single point, 2 runs (54 atoms): 5 s (18 k-points) and 14 s (90 k-points) on 16 vCPUs (AMD EPYC).", "r²SCAN single point with band energies, 3 runs (54 atoms, 18 k-points): from 9 s (bands at 30 k-points) to 20 s (bands at 90 k-points) on 16 vCPUs (AMD EPYC), summing to 42 s.", "r²SCAN+SOC single point with band energies (54 atoms, 18 k-points, with a search for the band edges over many further k-points): 22 s on 16 vCPUs (AMD EPYC).", "Together these used 22 vCPU-minutes."]}}